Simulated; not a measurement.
{"material": "amorphous SiO₂/largely crystalline HfO₂ with an oxide layer of 75% Pb and 25% Sr", "family": "dipole layers between amorphous silica and largely crystalline hafnia", "design": {"dopant": "Pb", "codopant": "Sr", "share": 25}, "added_cations_1e14_per_cm2": {"Pb": 5.44, "Sr": 1.81}, "method": "Learned potentials made this structure. NEP89 quenched the two films, and PET-MAD relaxed them, and then, with every mass set to 25 u, melted the middle of the stack at 5000 K, held it at 3200 K for 4.5 ps, cooled it to 1400 K in 9 ps and then to 100 K, and relaxed it. r²SCAN at 500 eV (PAW, Γ point, dipole correction) then relaxed it for up to 12 steps, towards 0.12 eV/Å. Atoms tagged 0 stayed where the potentials put them, and those tagged 2 moved as one body. The undoped stacks' and crystalline oxides' values were calculated beforehand in the DFT code, with the same PAW files. A threshold shift is the vacuum step of a blank, which is the same stack with a layer of HfO₂, less this stack's.", "check_against_measurements": "This method missed its check: for six elements, differences between mean shifts were 0.32 V off, where 0.25 was allowed and predicting no change gives 0.44. That supports a large change's direction, and not its size. The other quantities are unchecked. No measured shift was compared for Pb. Measured with Sr alone, in other stacks: the most negative of five caps of unknown dose (Kirsch et al., Applied Physics Letters, 2008), whose shifts were 0.25 to 0.6 V in size (Sivasubramani et al., VLSI Symposium 2007).", "limits": "There is no silicon channel, gate metal or fixed charge, and the layer was put at the interface by hand. The potentials have no explicit long-range electrostatics. PET-MAD's energies favour large dipoles more than r²SCAN's do, so it probably exaggerates differences between layers. The slab's free faces can set its gap. The melt's height is fixed by an assumed volume for each oxide, which the added thickness mostly repeats.", "note": "This is one small glass. Its step scatters from glass to glass by 0.6 to 1.2 V, depending on the layer, so only the mean of many is a prediction. A state's shares are as the DFT code divides it among the atoms, and another division would give other shares.", "zero_of_the_shifts": "The blank only adds HfO₂ to HfO₂, which should shift nothing, yet its vacuum step lies 0.26 ± 0.05 V from that of the stack with no layer, for an unknown cause. So the zero of these shifts is unsure by about that much, and those from the blank were mostly more negative than the measured ones.", "threshold_shift_of_all_cells_V": {"mean": -1.01, "standard_error": 0.082, "cells": 128, "mean_from_the_stack_with_no_layer": -0.745}, "r2SCAN": {"vacuum_step_hafnia_less_silica_eV": -1.073, "slab_gap_eV": 3.688, "highest_filled_state_shares": {"Si": 0.01, "O": 0.78, "Hf": 0.04, "Pb": 0.18, "Sr": 0.0}, "lowest_empty_state_shares": {"Si": 0.0, "O": 0.42, "Hf": 0.24, "Pb": 0.34, "Sr": 0.0}, "threshold_shift_V": -0.543, "largest_force_left_eV_per_angstrom": 0.201, "dopants": {"Pb": {"effective_coordination_number": 4.2, "oxygen_bond_angstrom": 2.421, "share_of_its_oxygens_on_Si": 0.38, "share_of_its_oxygens_on_Hf": 0.77}, "Sr": {"effective_coordination_number": 6.13, "oxygen_bond_angstrom": 2.594, "share_of_its_oxygens_on_Si": 0.38, "share_of_its_oxygens_on_Hf": 0.85}}, "Si_O_Si_bridges": 43, "oxygens_on_one_Si": 10, "O_O_bonds": 0}, "structure_from_the_learned_potentials": {"cell_angstrom": [10.5, 10.5, 29.0], "elements": "Si O Si O O O O O O Si O O O O Si Si O Si O Si O O O O Si O Si Si O O Si O O Si Si Si O O O Si O Si O O O Si Si Si Si O O O O O O O O O O O Si Si O O Si O O Si O O O O Hf O O O O O O O O O O O Hf Hf Hf O Hf O O O O O Hf Hf O O Hf O Hf O O O Hf O O O O Hf Hf O O Hf O O O O Hf Hf O O Hf Hf O O Hf O O Hf O O O Hf Hf O O O Hf O Hf O Hf O O Pb Sr O Pb O O O O Pb O Pb Pb Pb O Sr", "tags": "1110101011001010111000011000011000001001101011011110011011100010000111001111212221121112122211122121222212112221222121112112111221111221122122221111111111111111", "positions_angstrom": [[4.251, 9.874, 11.235], [10.348, 0.952, 10.018], [2.458, 7.726, 12.687], [9.895, 1.526, 5.934], [8.116, 4.902, 12.555], [2.95, 8.216, 5.212], [3.648, 8.83, 12.329], [3.954, 6.67, 8.636], [6.296, 1.003, 17.865], [9.809, 1.283, 11.53], [7.539, 0.433, 5.165], [5.524, 9.154, 5.137], [1.424, 7.276, 11.509], [8.316, 4.594, 7.577], [7.398, 9.812, 11.187], [4.426, 3.384, 8.46], [3.913, 8.231, 15.708], [7.238, 4.682, 8.765], [1.945, 2.413, 10.225], [0.412, 2.685, 6.477], [1.203, 8.597, 7.123], [1.874, 0.763, 8.101], [1.94, 2.366, 6.06], [7.292, 6.172, 9.405], [6.599, 7.143, 10.501], [10.326, 4.081, 5.912], [7.068, 9.426, 5.607], [8.041, 10.284, 8.206], [0.317, 2.795, 8.105], [5.869, 8.185, 9.492], [5.517, 8.4, 15.86], [9.375, 7.399, 7.157], [2.1, 6.208, 6.706], [9.219, 7.242, 5.54], [4.06, 9.236, 5.866], [2.875, 1.327, 6.911], [3.266, 3.264, 12.443], [3.12, 4.274, 8.131], [8.546, 5.795, 5.214], [8.836, 4.328, 11.241], [8.522, 0.266, 11.918], [1.636, 7.568, 5.933], [5.836, 10.073, 11.6], [5.764, 4.244, 8.106], [7.825, 3.84, 10.036], [3.325, 2.403, 11.094], [8.265, 1.59, 6.042], [4.42, 8.22, 8.834], [0.52, 6.646, 10.29], [4.473, 2.935, 10.039], [7.538, 10.302, 9.681], [0.289, 7.352, 5.007], [3.415, 0.221, 5.867], [9.947, 5.522, 10.81], [3.682, 9.285, 9.84], [9.588, 9.929, 7.871], [5.594, 6.44, 11.502], [3.613, 0.83, 11.559], [7.654, 8.191, 11.3], [7.849, 1.303, 7.621], [10.303, 8.498, 7.92], [2.657, 5.803, 8.18], [1.508, 5.88, 9.287], [7.112, 9.356, 7.239], [8.732, 4.411, 6.033], [4.313, 8.902, 7.417], [8.168, 8.371, 5.005], [0.988, 1.711, 9.121], [0.411, 1.027, 12.674], [10.421, 7.924, 9.457], [4.19, 2.051, 7.557], [7.878, 3.098, 5.541], [2.033, 7.351, 15.561], [8.558, 1.174, 15.424], [7.678, 5.682, 20.42], [3.255, 8.639, 19.359], [0.706, 4.237, 23.994], [2.674, 1.659, 18.327], [4.207, 4.238, 23.994], [0.707, 9.486, 23.994], [9.459, 1.828, 21.984], [0.218, 2.622, 18.914], [9.334, 4.816, 18.413], [7.707, 9.485, 23.993], [7.451, 0.086, 16.514], [0.977, 1.605, 17.298], [9.356, 1.548, 19.817], [4.208, 9.486, 23.994], [2.255, 6.975, 19.534], [5.958, 9.803, 22.174], [5.956, 1.83, 21.985], [9.458, 9.803, 22.173], [0.64, 3.408, 16.354], [9.314, 0.441, 18.045], [0.09, 5.264, 16.793], [2.456, 8.336, 23.565], [4.204, 7.046, 23.932], [5.879, 9.904, 15.288], [9.458, 3.086, 23.567], [9.784, 6.996, 17.607], [4.208, 5.671, 22.464], [7.71, 4.237, 23.995], [7.71, 7.044, 23.934], [4.209, 1.796, 23.941], [7.703, 7.045, 17.06], [2.457, 4.555, 22.176], [0.736, 8.615, 16.185], [4.324, 0.527, 20.327], [9.458, 4.55, 22.172], [5.958, 3.086, 23.568], [9.458, 8.335, 23.565], [6.482, 5.562, 17.931], [0.708, 7.044, 23.938], [4.209, 0.424, 22.468], [2.452, 7.082, 21.98], [4.069, 5.808, 20.196], [0.708, 1.795, 23.94], [0.843, 5.594, 20.314], [5.883, 5.022, 19.725], [10.165, 8.996, 17.88], [2.459, 1.833, 21.986], [8.191, 7.96, 19.029], [9.474, 6.422, 19.679], [2.458, 3.088, 23.569], [0.683, 0.458, 20.408], [1.445, 1.07, 15.29], [2.47, 10.467, 19.551], [5.959, 4.554, 22.176], [5.958, 7.079, 21.982], [6.034, 1.604, 19.718], [8.637, 5.516, 15.865], [0.51, 8.042, 19.534], [4.995, 3.312, 19.489], [7.709, 0.421, 22.467], [0.707, 5.673, 22.464], [7.731, 2.826, 19.544], [1.705, 8.57, 13.851], [7.708, 1.794, 23.936], [0.709, 0.423, 22.468], [6.484, 7.214, 15.273], [7.71, 5.67, 22.465], [9.461, 7.079, 21.982], [5.958, 8.336, 23.564], [2.459, 9.807, 22.177], [3.102, 6.491, 13.511], [8.835, 6.551, 13.848], [2.428, 3.455, 19.918], [7.61, 0.358, 20.371], [10.148, 10.13, 14.42], [9.552, 2.9, 11.62], [6.066, 8.417, 17.407], [8.541, 8.893, 16.433], [1.924, 6.286, 17.545], [7.8, 3.568, 17.277], [0.703, 5.967, 15.005], [1.073, 2.953, 13.909], [6.149, 8.69, 19.809], [4.907, 5.14, 13.11], [1.329, 10.158, 17.926], [3.444, 10.418, 14.455]]}, "structure_after_r2SCAN": {"cell_angstrom": [10.5, 10.5, 29.0], "elements": "Si O Si O O O O O O Si O O O O Si Si O Si O Si O O O O Si O Si Si O O Si O O Si Si Si O O O Si O Si O O O Si Si Si Si O O O O O O O O O O O Si Si O O Si O O Si O O O O Hf O O O O O O O O O O O Hf Hf Hf O Hf O O O O O Hf Hf O O Hf O Hf O O O Hf O O O O Hf Hf O O Hf O O O O Hf Hf O O Hf Hf O O Hf O O Hf O O O Hf Hf O O O Hf O Hf O Hf O O Pb Sr O Pb O O O O Pb O Pb Pb Pb O Sr", "tags": "1110101011001010111000011000011000001001101011011110011011100010000111001111212221121112122211122121222212112221222121112112111221111221122122221111111111111111", "positions_angstrom": [[4.223, 9.801, 11.25], [10.293, 0.937, 9.95], [2.299, 7.752, 12.69], [9.895, 1.526, 5.934], [8.094, 4.906, 12.501], [2.95, 8.216, 5.212], [3.518, 8.835, 12.361], [3.954, 6.67, 8.636], [5.737, 1.037, 17.632], [9.784, 1.278, 11.462], [7.539, 0.433, 5.165], [5.524, 9.154, 5.137], [1.383, 7.204, 11.473], [8.316, 4.594, 7.577], [7.369, 9.819, 11.155], [4.426, 3.384, 8.46], [3.378, 8.468, 15.674], [7.235, 4.653, 8.769], [1.891, 2.392, 10.226], [0.412, 2.685, 6.477], [1.203, 8.597, 7.123], [1.874, 0.763, 8.101], [1.94, 2.366, 6.06], [7.272, 6.114, 9.475], [6.61, 7.171, 10.507], [10.326, 4.081, 5.912], [7.068, 9.426, 5.607], [8.041, 10.284, 8.206], [0.317, 2.795, 8.105], [5.919, 8.157, 9.415], [4.987, 8.535, 15.692], [9.375, 7.399, 7.157], [2.1, 6.208, 6.706], [9.219, 7.242, 5.54], [4.06, 9.236, 5.866], [2.875, 1.327, 6.911], [3.036, 3.001, 12.55], [3.12, 4.274, 8.131], [8.546, 5.795, 5.214], [8.807, 4.313, 11.2], [8.469, 0.312, 11.867], [1.636, 7.568, 5.933], [5.809, 9.968, 11.607], [5.764, 4.244, 8.106], [7.813, 3.767, 10.006], [3.261, 2.351, 11.104], [8.265, 1.59, 6.042], [4.446, 8.198, 8.82], [0.484, 6.616, 10.248], [4.395, 2.965, 10.065], [7.471, 10.334, 9.655], [0.289, 7.352, 5.007], [3.415, 0.221, 5.867], [9.908, 5.494, 10.743], [3.689, 9.187, 9.859], [9.588, 9.929, 7.871], [5.588, 6.626, 11.59], [3.61, 0.774, 11.466], [7.714, 8.217, 11.222], [7.849, 1.303, 7.621], [10.303, 8.498, 7.92], [2.657, 5.803, 8.18], [1.478, 5.867, 9.247], [7.112, 9.356, 7.239], [8.732, 4.411, 6.033], [4.313, 8.902, 7.417], [8.168, 8.371, 5.005], [0.967, 1.698, 9.107], [0.404, 0.996, 12.574], [10.405, 7.923, 9.45], [4.19, 2.051, 7.557], [7.878, 3.098, 5.541], [1.617, 7.436, 15.49], [8.166, 1.257, 15.392], [7.1, 5.654, 20.21], [2.69, 8.638, 19.18], [0.109, 4.204, 23.789], [2.143, 1.67, 18.214], [3.61, 4.205, 23.789], [0.11, 9.454, 23.79], [8.862, 1.795, 21.78], [-0.426, 2.575, 18.687], [8.783, 4.817, 18.166], [7.11, 9.452, 23.789], [7.004, 0.11, 16.37], [0.52, 1.665, 17.109], [8.754, 1.497, 19.624], [3.611, 9.453, 23.789], [1.7, 6.988, 19.4], [5.361, 9.77, 21.97], [5.359, 1.797, 21.78], [8.861, 9.77, 21.969], [0.432, 3.532, 16.307], [8.628, 0.31, 17.938], [-0.393, 5.296, 16.595], [1.859, 8.303, 23.36], [3.607, 7.013, 23.727], [5.431, 9.986, 15.077], [8.861, 3.053, 23.362], [9.274, 6.993, 17.444], [3.611, 5.638, 22.259], [7.112, 4.204, 23.79], [7.113, 7.011, 23.73], [3.612, 1.763, 23.736], [7.198, 7.055, 16.843], [1.86, 4.522, 21.971], [0.209, 8.626, 16.006], [3.766, 0.492, 20.122], [8.861, 4.517, 21.967], [5.361, 3.053, 23.363], [8.861, 8.302, 23.36], [5.912, 5.578, 17.708], [0.11, 7.011, 23.733], [3.612, 0.391, 22.264], [1.855, 7.049, 21.776], [3.487, 5.797, 19.989], [0.111, 1.762, 23.735], [0.26, 5.568, 20.113], [5.311, 5.022, 19.494], [9.628, 8.989, 17.719], [1.862, 1.8, 21.781], [7.626, 7.918, 18.815], [8.902, 6.39, 19.489], [1.86, 3.055, 23.364], [0.07, 0.439, 20.212], [1.039, 1.12, 15.183], [1.882, 10.461, 19.391], [5.362, 4.52, 21.971], [5.361, 7.046, 21.778], [5.432, 1.599, 19.487], [8.171, 5.607, 15.62], [-0.053, 8.04, 19.385], [4.413, 3.318, 19.278], [7.112, 0.388, 22.262], [0.11, 5.64, 22.26], [7.142, 2.818, 19.335], [1.392, 8.616, 13.717], [7.11, 1.761, 23.732], [0.112, 0.39, 22.263], [5.812, 7.253, 15.052], [7.113, 5.637, 22.26], [8.864, 7.046, 21.778], [5.36, 8.303, 23.359], [1.862, 9.774, 21.972], [2.917, 6.574, 13.61], [8.827, 6.643, 13.686], [1.831, 3.506, 19.686], [6.982, 0.327, 20.168], [9.808, 10.212, 14.31], [9.554, 2.899, 11.593], [5.616, 8.502, 17.199], [8.041, 8.86, 16.187], [1.415, 6.327, 17.391], [7.256, 3.55, 17.078], [0.306, 6.021, 14.816], [0.936, 3.062, 13.665], [5.562, 8.675, 19.607], [5.048, 5.622, 13.455], [0.752, 10.193, 17.764], [3.021, 10.635, 14.199]]}, "run_times": ["melt and quench of 2 cells with the learned potential PET-MAD, 64 runs (160 atoms): 2,044 to 4,398 s each on 4 vCPUs (AMD EPYC, Intel Xeon).", "r²SCAN relaxation, 128 runs (160 atoms): 132 to 1,260 s each on 16 vCPUs (AMD EPYC, Intel Xeon).", "HSE06 single point, 4 runs (160 atoms): 402 to 963 s each on 16 vCPUs (AMD EPYC, Intel Xeon)."]}